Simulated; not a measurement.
{"formula": "Y2ScRhAl3Si2", "space_group": "Amm2", "property": "orbital make-up of the electronic states", "method": {"name": "r²SCAN, with Löwdin's projections of the states", "program": "our DFT code", "known_error": "In our tests on 61 crystals, our DFT code and VASP agreed within 0.05 eV on a centre and 1 point on a share nine times in ten, but another choice of orbitals often changes a share by 10 to 60% of itself, and typically moves a centre by 0.1 eV, or by 0.3 for an early metal's d and 0.7 for a metal's p."}, "notes": ["Our DFT code projects the states on free atoms' orbitals, made orthogonal by Löwdin's method, and our own script averages over energy, so counts and shares are approximate.", "A shell's centre is the mean energy of the middle 80% of its filled states, over all its element's atoms, and its marks are the means around their 10% and 90% points. Its count includes its share of the bonds, so a formally empty shell has one too.", "Energies are from the Fermi level, and states are counted down to −12 eV, or −17 for Y 4d, Sc 3d, Al 3p and Si 3p. A shell may have gaps between its marks, so its centre is a mean and needn't be a level. Weight in a distant band can pull a mark far out, and the centre too.", "Densities of states are of both spins, and are converged to about 5%, except beside narrow peaks and in dips. Those at the Fermi level are averaged over about 0.1 eV, so beside a steep edge they take in its tail.", "The rest of the states lies in shells that aren't named, such as most elements' outer s, or in no orbital, as between the atoms. Most metals' empty p shells aren't projected on, so their neighbours' counts and shares take in part of that weight.", "The d shells of Y and Sc are wide enough to take in part of the neighbours' states, so their weight in the filled states and at the Fermi level can be too high."], "values": {"filled_shells": {"Y 4d": {"electrons_per_atom": 2.2, "centre_eV": -2.76, "lower_mark_eV": -7.0, "upper_mark_eV": -0.6}, "Sc 3d": {"electrons_per_atom": 1.8, "centre_eV": -2.2, "lower_mark_eV": -5.8, "upper_mark_eV": -0.4}, "Rh 4d": {"electrons_per_atom": 8.4, "centre_eV": -3.05, "lower_mark_eV": -4.5, "upper_mark_eV": -1.8}, "Al 3p": {"electrons_per_atom": 2.2, "centre_eV": -3.6, "lower_mark_eV": -8.0, "upper_mark_eV": -1.0}, "Si 3p": {"electrons_per_atom": 3.1, "centre_eV": -3.12, "lower_mark_eV": -5.9, "upper_mark_eV": -1.5}}, "states_at_the_fermi_level_per_eV_per_atom": 0.28, "mean_states_per_eV_per_atom_in_ranges_from_the_fermi_level": {"−1.5 to 0 eV": 0.39, "−0.3 to 0 eV": 0.25, "0 to 0.3 eV": 0.35, "0 to 1.5 eV": 0.54}, "shares_at_the_fermi_level_percent": {"Y 4d": 34, "Sc 3d": 21, "Al 3p": 19, "Rh 4d": 11, "Si 3p": 6, "the rest": 8}, "states_at_the_fermi_level_per_eV_per_atom_of_its_element": {"Y 4d": 0.43, "Sc 3d": 0.54, "Rh 4d": 0.28, "Al 3p": 0.16, "Si 3p": 0.08}}, "structure": {"cell": {"a": 4.179, "b": 11.687, "c": 6.821}, "sites": [["Y", "4d", 0, 0.2084, 0], ["Sc", "2a", 0, 0, 0.3763], ["Rh", "2a", 0, 0, 0.7759], ["Al", "2b", 0.5, 0, 0.0244], ["Al", "4e", 0.5, 0.1164, 0.6688], ["Si", "4e", 0.5, 0.1611, 0.2907]], "relaxed_in": "r²SCAN", "starting_structure": "a calculated one from the Open Quantum Materials Database"}, "ground_state": {"method": "r²SCAN", "program": "our DFT code", "energy_above_hull_meV_per_atom": 7, "magnetic_order": "none"}, "notes_on_the_results": {"notes": ["Within 1.5 eV of the Fermi level the density of states, per eV and atom and averaged over about 0.1 eV, is highest (0.86) at +1.35 eV. Within 1.5 eV of the Fermi level it is lowest (0.24) at −0.35 eV."]}, "run_times": {"this_property": ["Our DFT code, r²SCAN single point with density of states (9 atoms, 324 k-points, 1,936-point k-mesh for the density of states): 26 s on 16 vCPUs (AMD EPYC)."]}}